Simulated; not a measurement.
{"formula": "Sc3HfNi8", "space_group": "R3m", "property": "relaxed structure and formation energy", "method": {"name": "r²SCAN", "program": "dft", "known_error": "On alloys and other crystals with few anions or none in our tests, it missed measured formation enthalpies by 0.05 eV per atom and volumes by 1.5% on average. Its competing phases and elements may have used any of our builds. Put on one zero, their energies agreed within 0.13 meV per atom in nine of ten, but about one magnetic run in fifty ended in another state."}, "notes": ["A learned potential took the relaxation's first steps, and DFT finished it. No distortion of lower symmetry was looked for, except any that an order of spins or orbitals brings, so the crystal may be unstable against one.", "The values with spin–orbit coupling rest on a further run, with no atom moved. All the others leave it out.", "The hull is built from a list of measured and predicted phases of these elements, in the same method. Most of those were relaxed by a learned potential and then loosely by DFT, which in a few left the potential's cell as it was.", "In our tests the cohesive energies of 22 transition metals missed by 0.4 eV per atom on average, and a compound carries its elements' errors in proportion.", "The states at the Fermi level are averaged over about 0.1 eV.", "A label such as Sc1 counts that element's sites, in the structure's order.", "The formation energy is relative to hcp Sc (ferromagnetic in r²SCAN, unlike the real metal; the moments lower that metal by about 40 meV per Sc atom), hcp Hf and ferromagnetic fcc Ni.", "Our list of phases has no other structure of this formula, so none was compared."], "structure": {"cell": {"a": 4.844, "c": 23.727}, "sites": [["Sc", "3a", 0, 0, 0], ["Sc", "3a", 0, 0, 0.1247], ["Sc", "3a", 0, 0, 0.4964], ["Hf", "3a", 0, 0, 0.6218], ["Ni", "3a", 0, 0, 0.3108], ["Ni", "3a", 0, 0, 0.8106], ["Ni", "9b", 0.1656, 0.8344, 0.8948], ["Ni", "9b", 0.1675, 0.8325, 0.3933]], "relaxed_in": "r²SCAN", "before_relaxation": {"source": "a calculated one from the Alexandria database", "space_group": "R3m", "cell": {"a": 4.885, "c": 23.976}, "sites": [["Sc", "3a", 0, 0, 0], ["Sc", "3a", 0, 0, 0.1246], ["Sc", "3a", 0, 0, 0.4966], ["Hf", "3a", 0, 0, 0.6221], ["Ni", "3a", 0, 0, 0.3109], ["Ni", "3a", 0, 0, 0.8108], ["Ni", "9b", 0.1658, 0.8342, 0.895], ["Ni", "9b", 0.1675, 0.8325, 0.3933]]}}, "values": {"formation_energy_eV_per_atom": -0.479, "energy_above_hull_meV_per_atom": 11, "cohesive_energy_eV_per_atom": 5.12, "band_gap_eV": 0.0, "states_at_fermi_level_per_eV_per_atom": 0.78, "unenhanced_sommerfeld_coefficient_mJ_per_K2_per_mol_of_atoms": 1.84, "density_g_per_cm3": 8.09, "volume_Å3_per_atom": 13.39, "magnetic_order": "none", "formation_energy_with_spin_orbit_eV_per_atom": -0.481, "band_gap_with_spin_orbit_eV": 0.0, "states_at_fermi_level_with_spin_orbit_per_eV_per_atom": 0.78, "dimensions_of_bonding": 3, "is_polar": true, "nearest_neighbours_Å": {"Ni–Ni": 2.41, "Hf–Ni": 2.81, "Sc–Ni": 2.81}, "neighbours": {"Sc1": "12 Ni (6 at 2.81, 3 at 2.85 and 3 at 2.86 Å), 1 Sc at 2.96 Å and 3 Hf at 2.99 Å", "Sc2": "12 Ni (6 at 2.83 and 6 at 2.87 Å) and 4 Sc (3 at 2.94 and 1 at 2.96 Å)", "Sc3": "12 Ni (3 at 2.82, 3 at 2.83 and 6 at 2.87 Å), 3 Sc at 2.94 Å and 1 Hf at 2.98 Å", "Hf": "12 Ni (6 at 2.81 and 6 at 2.85 Å) and 4 Sc (1 at 2.98 and 3 at 2.99 Å)", "Ni1": "6 Ni at 2.41 Å, 3 Hf at 2.85 Å and 3 Sc at 2.85 Å [icosahedron]", "Ni2": "6 Ni at 2.43 Å and 6 Sc at 2.83 Å [icosahedron]", "Ni3": "6 Ni (3 at 2.41, 1 at 2.43 and 2 at 2.44 Å), 2 Hf at 2.81 Å and 4 Sc (1 at 2.83, 1 at 2.86 and 2 at 2.87 Å) [icosahedron]", "Ni4": "6 Ni (3 at 2.41 and 3 at 2.43 Å), 5 Sc (2 at 2.81, 1 at 2.82 and 2 at 2.87 Å) and 1 Hf at 2.85 Å [icosahedron]"}, "lowest_mixture_of_other_formulas": [{"formula": "ScNi2", "space_group": "Fd-3m", "share_of_atoms": 0.75, "formation_energy_eV_per_atom": -0.488, "structure_is_from": "the Materials Project"}, {"formula": "HfNi3", "space_group": "R-3m", "share_of_atoms": 0.167, "formation_energy_eV_per_atom": -0.498, "structure_is_from": "the Materials Project"}, {"formula": "HfNi", "space_group": "Cmcm", "share_of_atoms": 0.083, "formation_energy_eV_per_atom": -0.5, "structure_is_from": "the Materials Project"}], "energy_above_that_mixture_meV_per_atom": 11}, "notes_on_the_results": {"notes": ["The relaxed crystal is itself among the listed phases, one from Alexandria.", "No lower state came from starting with parallel or opposed spins."]}, "run_times": {"relaxation_and_ground_state": ["The learned potential PET-OMat, first guess at the structure, which DFT may not use (12 atoms): 10 s on 4 vCPUs (Intel Xeon).", "r²SCAN single point, 18 runs (12 atoms): from 17 s (242 k-points, light settings) to 48 s (242 k-points, spin-polarised, light settings) on 4 vCPUs, summing to 12 min.", "r²SCAN single point, 3 runs (12 atoms, 242 k-points, spin-polarised, light settings): 21 to 33 s each on 16 vCPUs (AMD EPYC), summing to 85 s.", "r²SCAN relaxation (12 atoms, 256 k-points, 5 steps): 13 s on 16 vCPUs (AMD EPYC).", "r²SCAN single point with band energies (12 atoms, 256 k-points, bands at 154 k-points): 24 s on 16 vCPUs (AMD EPYC).", "r²SCAN single point with density of states (12 atoms, 108 k-points, 864-point k-mesh for the density of states): 30 s on 4 vCPUs (AMD EPYC).", "r²SCAN+SOC single point with density of states (12 atoms, 108 k-points, 864-point k-mesh for the density of states): 39 s on 16 vCPUs (AMD EPYC).", "Together these used 92 vCPU-minutes."]}}